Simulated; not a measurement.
{"formula": "Ba3Sr3As2P4", "space_group": "P-62m", "property": "spin–orbit splittings at the band edges", "method": {"name": "r²SCAN with spin–orbit coupling", "program": "dft", "known_error": "In our tests on 11 semiconductors with no atom heavier than tellurium, r²SCAN's split-off energies were typically 5% under the measured ones (in Carrier and Wei, arXiv:cond-mat/0403409), while its gaps are usually too narrow, and its spin splittings have had only one test against measurement (Sakano et al., arXiv:1205.3005)."}, "notes": ["The bands, and so the gap, were made self-consistent with spin–orbit coupling, with no atom moved."], "caution": "The crystal's structure or ground state is in some doubt; see the notes after the results.", "values": {"r²SCAN_gap_without_the_coupling_eV": 0.7, "r²SCAN_gap_with_the_coupling_eV": 0.65, "valence_top_at": "Γ", "conduction_bottom_at": "A", "valence_spin_splitting_meV": 0, "valence_spin_splitting_coefficient_α_eV_Å": 0.14, "conduction_spin_splitting_meV": 0, "conduction_spin_splitting_coefficient_α_eV_Å": "under 0.05"}, "structure": {"cell": {"a": 8.446, "c": 6.173}, "sites": [["Ba", "3f", 0.3123, 0, 0], ["Sr", "3g", 0.6407, 0, 0.5], ["As", "2e", 0, 0, 0.3035], ["P", "4h", "1/3", "2/3", 0.1918]], "relaxed_in": "r²SCAN+rVV10", "starting_structure": "a calculated one from the Open Quantum Materials Database"}, "ground_state": {"method": "r²SCAN+rVV10", "program": "dft", "energy_above_hull_meV_per_atom": 81, "magnetic_order": "none"}, "notes_on_the_results": {"notes": ["Without the coupling, neither edge is a threefold level that lies clear of the other bands, so no split-off energy is given.", "Spins at the valence edge: the band's two branches lie within 1 meV of each other. Near Γ they part by 2αk, with a linear coefficient α of 0.14 eV Å along [0 0 1] and next to nothing across it. The two branches carry next to no spin.", "Spins at the conduction edge: the band's two branches lie within 1 meV of each other. Near A they have no splitting that is linear in k, or one with a coefficient under 0.05 eV Å.", "The remaining notes are on the crystal's structure and ground state.", "At its size, the gap in r²SCAN+rVV10 is typically 20 to 40% too narrow, by our tests, and can be under half the real one."]}, "run_times": {"this_property": ["r²SCAN single point, 2 runs (12 atoms): 10 s (36 k-points) and 14 s (150 k-points) on 4 vCPUs (Intel Xeon).", "r²SCAN single point with band energies (12 atoms, 80 k-points, bands at 64 k-points): 23 s on 16 vCPUs (Intel Xeon).", "r²SCAN single point with band energies (12 atoms, 80 k-points, bands at 12 k-points): 78 s on 4 vCPUs (Intel Xeon).", "r²SCAN+SOC single point with band energies (12 atoms, 80 k-points, with a search for the band edges over many further k-points): 82 s on 16 vCPUs (Intel Xeon).", "Together these used 35 vCPU-minutes."]}}